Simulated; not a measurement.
{"formula": "K2B4O7", "space_group": "P-1", "property": "relaxed structure and ground state", "method": {"name": "RPBE", "program": "dft", "in_general": "The crystal is relaxed with density functional theory in a plane-wave PAW code, using RPBE, a GGA functional, with spin. DFT starts from a learned potential's guess (PET-MAD or PET-OMat) where that lies near the starting structure, and from the starting structure too where the guess goes far. A few collinear magnetic orders are tried wherever a moment survives, and the relaxation keeps the starting symmetry unless such an order lowers it. All this is at 0 K, for perfectly ordered crystals, without zero-point energy, spin–orbit coupling, a Hubbard U or long-range dispersion forces."}, "values": {"volume_Å3_per_atom": 13.13, "density_g_per_cm3": 2.27, "formation_energy_eV_per_atom": -2.26, "band_gap_eV": 4.81, "least_direct_gap_eV": 4.85, "magnetic_order": "none"}, "structure": {"cell": {"a": 6.667, "b": 10.002, "c": 10.693, "alpha": 88.97, "beta": 77.29, "gamma": 78.97}, "sites": [["K", "2i", 0.1512, 0.1216, 0.0379], ["K", "2i", 0.1648, 0.5166, 0.124], ["K", "2i", 0.2666, 0.9914, 0.4085], ["K", "2i", 0.279, 0.6231, 0.5002], ["B", "2i", 0.0551, 0.1571, 0.7317], ["B", "2i", 0.1864, 0.2913, 0.5438], ["B", "2i", 0.2983, 0.9106, 0.7352], ["B", "2i", 0.3181, 0.3125, 0.7463], ["B", "2i", 0.3595, 0.7995, 0.1563], ["B", "2i", 0.3685, 0.5561, 0.8055], ["B", "2i", 0.4023, 0.2927, 0.3143], ["B", "2i", 0.4277, 0.7694, 0.9044], ["O", "2i", 0.0273, 0.226, 0.6071], ["O", "2i", 0.1488, 0.8611, 0.1849], ["O", "2i", 0.1595, 0.234, 0.803], ["O", "2i", 0.1771, 0.0162, 0.6848], ["O", "2i", 0.2022, 0.3081, 0.4124], ["O", "2i", 0.2686, 0.4459, 0.8212], ["O", "2i", 0.2856, 0.8936, 0.8655], ["O", "2i", 0.316, 0.3414, 0.607], ["O", "2i", 0.3168, 0.6495, 0.9077], ["O", "2i", 0.3698, 0.2574, 0.1896], ["O", "2i", 0.4379, 0.8191, 0.6442], ["O", "2i", 0.4591, 0.7591, 0.2559], ["O", "2i", 0.4855, 0.4254, 0.3055], ["O", "2i", 0.4726, 0.7888, 0.0308]], "relaxed_in": "RPBE", "starting_structure": "a measured one from the Crystallography Open Database", "before_relaxation": {"space_group": "P-1", "cell": {"a": 6.484, "b": 9.604, "c": 10.413, "alpha": 89.28, "beta": 77.25, "gamma": 78.75}, "sites": [["K", "2i", 0.1306, 0.1249, 0.0414], ["K", "2i", 0.1639, 0.52, 0.1255], ["K", "2i", 0.2508, 0.9988, 0.4071], ["K", "2i", 0.2876, 0.6257, 0.5026], ["B", "2i", 0.0498, 0.1547, 0.7321], ["B", "2i", 0.1685, 0.3, 0.5461], ["B", "2i", 0.3088, 0.9112, 0.7296], ["B", "2i", 0.3134, 0.3137, 0.7492], ["B", "2i", 0.3668, 0.8075, 0.1562], ["B", "2i", 0.3747, 0.5566, 0.8119], ["B", "2i", 0.3839, 0.2978, 0.3157], ["B", "2i", 0.4431, 0.7772, 0.9055], ["O", "2i", 0.0119, 0.23, 0.6102], ["O", "2i", 0.1519, 0.8687, 0.181], ["O", "2i", 0.1553, 0.2313, 0.8057], ["O", "2i", 0.1762, 0.0121, 0.6775], ["O", "2i", 0.1803, 0.3206, 0.4147], ["O", "2i", 0.2669, 0.4467, 0.8306], ["O", "2i", 0.2982, 0.9015, 0.8621], ["O", "2i", 0.3034, 0.3501, 0.6101], ["O", "2i", 0.329, 0.6545, 0.9134], ["O", "2i", 0.351, 0.2554, 0.1907], ["O", "2i", 0.4554, 0.8167, 0.639], ["O", "2i", 0.4593, 0.7619, 0.2593], ["O", "2i", 0.4749, 0.431, 0.3019], ["O", "2i", 0.4884, 0.8023, 0.0314]]}}, "measured": ["Measured at an unlisted temperature: a = 6.484 Å, b = 9.604 Å, c = 10.413 Å, α = 89.28°, β = 77.25° and γ = 78.75° (Krogh-Moe, Acta Crystallographica B 28, 3089, 1972; COD 2107366). The relaxed volume is 10.1% larger. In the measured cell, the relaxed fractional coordinates put every atom within 0.19 Å of its measured place."], "notes_on_the_results": {"notes": ["Relaxed K₂B₄O₇: space group P-1, 52 atoms in the primitive cell, 13.13 Å³ per atom, 2.27 g/cm³", "Neighbours: K1 has 8 O (6 at 2.73 to 3.02 and 2 at 3.41 to 3.44 Å) [2 more O at 3.59 to 3.69 Å]. K2 has 8 O at 2.74 to 3.49 Å [4 more O at 3.68 to 3.73 Å]. K3 has 11 O at 2.79 to 3.61 Å [1 more O at 3.89 Å]. K4 has 8 O at 2.75 to 3.08 Å [1 more O at 3.47 Å]. B1, B4, B7 and B8 have 4 O at 1.45 to 1.53 Å. B2, B3, B5 and B6 have 3 O at 1.38 to 1.40 Å. O1 and O9 have 2 B at 1.39 to 1.52 Å (117 to 121° apart) and 3 K (1 at 2.74 to 2.75 and 2 at 3.13 to 3.48 Å). O2, O3, O7, O8 and O12 have 2 B at 1.38 to 1.52 Å (117 to 140° apart) and 2 K at 2.73 to 3.06 Å. O4 and O6 have 2 B at 1.38 to 1.52 Å (131 to 136° apart) and 2 K (1 at 2.77 to 2.89 and 1 at 3.22 to 3.34 Å). O5 has 2 B at 1.40 and 1.49 Å (125° apart) and 2 K at 3.08 and 3.11 Å. O10 has 2 B at 1.46 and 1.48 Å (110° apart) and 3 K (1 at 2.84, 1 at 2.91 and 1 at 3.58 Å). O11 and O13 have 2 B at 1.39 to 1.53 Å (117 to 120° apart) and 3 K at 2.83 to 3.31 Å. O14 has 2 B at 1.38 and 1.47 Å (136° apart) and 1 K at 2.77 Å. The shortest K–B distance is 3.19 Å and K–K 3.46 Å.", "Formation energy: −2.260 eV per atom, from bcc K (space group Im-3m), α-rhombohedral B (space group R-3m) and O₂ molecules.", "Magnetism: no moments survive from a start with parallel spins.", "Band gap (RPBE): 4.81 eV, indirect, from the zone-boundary point k = (0.5, 0.5, 0.5) to Γ. The least direct gap is 4.85 eV, at Γ. Here k is in the reciprocal axes of the conventional cell."]}, "run_times": {"this_calculation": ["The learned potential PET-MAD, first guess at the structure, which DFT may not use (52 atoms): 28 s on 4 vCPUs (Intel Xeon).", "RPBE single point, 2 runs (52 atoms): 14 s (18 k-points, spin-polarised) and 47 s (72 k-points) on 16 vCPUs.", "RPBE relaxation (52 atoms, 18 k-points, 9 steps): 18 s on 16 vCPUs (AMD EPYC).", "RPBE single point with band energies, 2 runs (52 atoms, 18 k-points): 16 s (bands at 22 k-points) and 84 s (bands at 95 k-points) on 16 vCPUs (Intel Xeon).", "Together these used 50 vCPU-minutes."]}}